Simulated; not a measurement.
{"formula": "NbSe2Br2", "space_group": "P-1", "property": "orbital make-up of the electronic states", "method": {"name": "r²SCAN+rVV10, with Löwdin's projections of the states", "program": "our DFT code", "known_error": "In our tests on 61 crystals, our DFT code and VASP agreed within 0.05 eV on a centre and 1 point on a share nine times in ten, but another choice of orbitals often changes a share by 10 to 60% of itself, and typically moves a centre by 0.1 eV, or by 0.3 for an early metal's d and 0.7 for a metal's p."}, "notes": ["Our DFT code projects the states on free atoms' orbitals, made orthogonal by Löwdin's method, and our own script averages over energy, so counts and shares are approximate.", "A shell's centre is the mean energy of the middle 80% of its filled states, over all its element's atoms, and its marks are the means around their 10% and 90% points. Its count includes its share of the bonds, so a formally empty shell has one too.", "Energies are from the valence-band top, and states are counted down to −17 eV. A shell may have gaps between its marks, so its centre is a mean and needn't be a level. Weight in a distant band can pull a mark far out, and the centre too.", "The shares of the highest filled and the lowest empty state are means over any states that are degenerate with them. Those within 0.3 eV can differ, since a flatter band nearby can outweigh that state.", "The rest of the states lies in shells that aren't named, such as most elements' outer s, or in no orbital, as between the atoms. Most metals' empty p shells aren't projected on, so their neighbours' counts and shares take in part of that weight.", "These states are calculated without spin–orbit coupling, which would split Br 4p and Se 4p.", "The remaining notes are on the crystal's structure and ground state.", "The gap in r²SCAN+rVV10 is typically 20 to 30% too narrow, by our tests."], "values": {"filled_shells": {"Nb 4d": {"electrons_per_atom": 4.0, "centre_eV": null, "lower_mark_eV": null, "upper_mark_eV": -0.3}, "Se 4p": {"electrons_per_atom": 4.0, "centre_eV": -3.64, "lower_mark_eV": -6.5, "upper_mark_eV": -1.2}, "Br 4p": {"electrons_per_atom": 5.3, "centre_eV": -3.09, "lower_mark_eV": -5.0, "upper_mark_eV": -1.5}}, "shares_within_0.3_eV_of_the_valence_band_top_percent": {"Nb 4d": 67, "Br 4p": 17, "Se 4p": 13, "the rest": 2}, "shares_within_0.3_eV_of_the_conduction_band_bottom_percent": {"Se 4p": 63, "Nb 4d": 28, "Br 4p": 2, "the rest": 7}, "shares_of_the_highest_filled_state_percent": {"Nb 4d": 67, "Br 4p": 18, "Se 4p": 14, "the rest": 2}, "shares_of_the_lowest_empty_state_percent": {"Se 4p": 53, "Nb 4d": 37, "Br 4p": 2, "the rest": 7}}, "structure": {"cell": {"a": 6.684, "b": 6.734, "c": 7.418, "alpha": 67.68, "beta": 67.97, "gamma": 60.3}, "sites": [["Nb", "2i", 0.1241, 0.2495, 0.0005], ["Se", "2i", 0.079, 0.5919, 0.6727], ["Se", "2i", 0.2573, 0.4612, 0.1351], ["Br", "2i", 0.1708, 0.9787, 0.7713], ["Br", "2i", 0.4175, 0.8503, 0.2292]], "relaxed_in": "r²SCAN+rVV10", "starting_structure": "a measured one from the Crystallography Open Database"}, "ground_state": {"method": "r²SCAN+rVV10", "program": "our DFT code", "energy_above_hull_meV_per_atom": 0, "magnetic_order": "none"}, "notes_on_the_results": {"notes": ["Part of Nb 4d lies far down, among the s bands, which pull its lower mark down to −8.9 eV, and can pull its centre too, which comes out at −2.90 eV, so neither is given as a value."]}, "run_times": {"this_property": ["Our DFT code, r²SCAN+rVV10 single point with density of states (10 atoms, 100 k-points, 900-point k-mesh for the density of states): 58 s on 16 vCPUs (AMD EPYC)."]}}